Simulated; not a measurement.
{"material": "amorphous SiO₂/largely crystalline HfO₂ with an oxide layer of Mo, at 10.9×10¹⁴ cations/cm²", "family": "thinner and thicker dipole layers between amorphous silica and largely crystalline hafnia", "design": {"dopant": "Mo", "codopant": null, "share": 50, "cations": 12}, "added_cations_1e14_per_cm2": {"Mo": 10.88}, "method": "Learned potentials made this structure. NEP89 quenched the two films, and PET-MAD relaxed them, and then, with every mass set to 25 u, melted the middle of the stack at 5000 K, held it at 3200 K for 4.5 ps, cooled it to 1400 K in 9 ps and then to 100 K, and relaxed it. r²SCAN at 500 eV (PAW, Γ point, dipole correction) then relaxed it for up to 12 steps, towards 0.12 eV/Å. Atoms tagged 0 stayed where the potentials put them, and those tagged 2 moved as one body. The undoped stacks' and crystalline oxides' values were calculated beforehand in the DFT code, with the same PAW files. A threshold shift is the vacuum step of a blank, which is the same stack with a layer of HfO₂, less this stack's. The blank's layer has as many cations as this one. What HSE06 adds to the blank is taken from a blank with eight. No cell was tested for whether bonds still join the silica to the hafnia.", "check_against_measurements": "At this dose the method failed its check. With La, Al and Y, mean shifts from the blank were 0.37 V off, where predicting no shift gives 0.29, though the three came out in the measured order. From the stack with no layer, which wasn't the check's zero, they were 0.20 V off. The measured values were interpolated or scaled from other doses, and the other elements and quantities are unchecked at this one. No measured shift was compared for Mo.", "limits": "There is no silicon channel, gate metal or fixed charge, and the layer was put at the interface by hand. The potentials have no explicit long-range electrostatics. PET-MAD's energies favour large dipoles more than r²SCAN's do, so it probably exaggerates differences between layers. The slab's free faces can set its gap. The melt's height is fixed by an assumed volume for each oxide, which the added thickness mostly repeats.", "note": "This is one small glass. Its step scatters from glass to glass by 0.6 to 1.2 V, depending on the layer, so only the mean of many is a prediction. A state's shares are as the DFT code divides it among the atoms, and another division would give other shares.", "zero_of_the_shifts": "The blank only adds HfO₂ to HfO₂, which should shift nothing, yet its vacuum step lies 0.41 ± 0.05 V from that of the stack with no layer, for an unknown cause. So the zero of these shifts is unsure by about that much, and those from the blank were mostly more negative than the measured ones.", "threshold_shift_of_all_cells_V": {"mean": -0.455, "standard_error": 0.092, "cells": 126, "mean_from_the_stack_with_no_layer": -0.041}, "r2SCAN": {"vacuum_step_hafnia_less_silica_eV": -1.22, "slab_gap_eV": 2.284, "highest_filled_state_shares": {"Si": 0.0, "O": 0.94, "Hf": 0.05, "Mo": 0.01}, "lowest_empty_state_shares": {"Si": 0.0, "O": 0.38, "Hf": 0.03, "Mo": 0.59}, "threshold_shift_V": -0.385, "largest_force_left_eV_per_angstrom": 0.314, "dopants": {"Mo": {"effective_coordination_number": 4.11, "oxygen_bond_angstrom": 1.804, "share_of_its_oxygens_on_Si": 0.04, "share_of_its_oxygens_on_Hf": 0.45}}, "Si_O_Si_bridges": 47, "oxygens_on_one_Si": 2, "O_O_bonds": 0}, "structure_from_the_learned_potentials": {"cell_angstrom": [10.5, 10.5, 33.0], "elements": "Si Si Si O Si O Si O O O O Si Si Si Si O O Si O Si Si O O Si O Si O O Si O O Si O Si O Si Si O Si Si Si O O O O O O O O Si O O O O Si O O O O O O O O O O O O O O O O O O Hf Hf O O O O O O O O O Hf O O O O O O O O Hf O O O Hf O Hf O O Hf O Hf Hf Hf O O O Hf O O Hf Hf O O Hf O O Hf Hf O O O Hf Hf O O Hf Hf O Hf O O O O Hf Hf O O Hf O O O O O O O O O O O O O O O O Mo Mo Mo Mo O O O O Mo O O Mo Mo Mo O Mo O O O O O O O O O Mo O O O O Mo O Mo O", "tags": "101111000111011101011101101001101000010001110000010101001001000001010111211112112111222122212111221211221122222222112222112121111211212112121221111111111111111111111111111111111111111111111111", "positions_angstrom": [[3.021, 6.448, 11.494], [4.583, 10.281, 6.232], [5.84, 5.854, 11.2], [9.035, 10.126, 12.189], [10.048, 8.887, 12.112], [8.377, 3.828, 10.171], [7.96, 3.932, 8.618], [3.571, 0.845, 5.474], [2.392, 4.998, 7.736], [2.045, 2.409, 12.094], [5.891, 6.733, 9.831], [8.653, 6.315, 11.926], [2.43, 1.911, 5.991], [3.102, 1.282, 11.554], [4.659, 3.204, 10.452], [2.894, 0.846, 9.987], [4.439, 0.126, 7.835], [1.919, 3.848, 11.328], [9.932, 1.533, 7.49], [9.57, 3.712, 11.25], [8.584, 1.02, 11.545], [4.515, 6.188, 12.031], [4.771, 2.489, 9.013], [2.39, 9.126, 13.021], [5.792, 4.265, 10.818], [3.667, 1.329, 8.637], [3.064, 6.532, 9.875], [2.744, 3.464, 5.563], [8.448, 7.494, 6.789], [9.332, 7.555, 12.692], [3.078, 10.482, 12.472], [3.612, 7.319, 6.519], [2.035, 5.284, 12.095], [7.721, 10.218, 6.051], [0.664, 5.128, 5.87], [2.115, 6.365, 8.568], [6.062, 6.389, 8.258], [9.523, 2.269, 11.964], [2.249, 4.91, 6.111], [8.604, 1.15, 8.344], [9.87, 1.815, 5.887], [3.196, 3.895, 10.338], [10.43, 8.595, 10.53], [8.799, 6.594, 10.322], [9.361, 3.34, 5.549], [0.924, 1.578, 5.422], [7.606, 2.42, 8.159], [9.434, 7.773, 8.067], [8.337, 8.736, 5.749], [9.956, 7.39, 9.526], [4.711, 6.505, 7.398], [4.555, 2.009, 11.551], [7.852, 10.403, 7.663], [7.142, 1.355, 12.246], [9.651, 4.77, 6.293], [9.295, 4.494, 7.866], [0.655, 6.377, 9.216], [6.132, 10.405, 5.705], [3.072, 6.178, 5.463], [9.397, 4.93, 12.3], [4.128, 8.732, 5.933], [7.008, 7.414, 7.483], [8.808, 6.131, 5.959], [6.715, 4.896, 8.247], [2.352, 7.602, 7.529], [0.793, 9.3, 13.058], [8.712, 0.802, 5.307], [2.6, 7.88, 12.053], [2.51, 1.845, 7.618], [8.722, 0.853, 9.927], [7.071, 6.175, 12.182], [0.517, 3.826, 10.54], [8.507, 1.587, 27.619], [2.972, 6.995, 23.418], [5.567, 8.748, 22.078], [0.038, 1.663, 20.441], [2.659, 2.263, 21.696], [8.476, 3.338, 25.665], [4.554, 3.411, 23.066], [0.295, 4.059, 18.831], [0.822, 8.573, 27.693], [7.305, 8.388, 20.509], [6.701, 10.49, 22.084], [7.058, 4.681, 23.48], [4.631, 5.075, 26.149], [8.51, 8.579, 27.629], [8.474, 10.326, 25.673], [8.368, 2.924, 21.623], [5.751, 3.328, 25.853], [3.261, 1.58, 27.631], [8.479, 6.837, 25.664], [4.37, 1.325, 24.081], [0.506, 6.832, 25.864], [2.344, 3.144, 23.59], [5.064, 9.704, 16.927], [7.014, 1.774, 23.668], [3.262, 8.57, 27.619], [7.22, 6.828, 27.245], [1.743, 1.43, 24.172], [9.887, 5.083, 26.15], [9.206, 9.862, 21.654], [0.203, 7.732, 17.372], [7.215, 3.333, 27.245], [3.227, 6.809, 25.671], [7.699, 6.698, 23.771], [2.829, 10.365, 23.583], [9.887, 8.578, 26.162], [3.221, 10.332, 25.674], [3.222, 3.32, 25.665], [3.26, 5.066, 27.625], [9.887, 1.581, 26.157], [0.82, 1.581, 27.688], [0.817, 5.081, 27.683], [7.218, 10.33, 27.253], [0.082, 6.238, 18.802], [3.838, 7.581, 21.499], [0.499, 3.331, 25.867], [1.971, 10.326, 27.263], [6.071, 8.576, 27.677], [0.5, 10.328, 25.879], [8.749, 3.129, 23.512], [7.93, 6.444, 20.59], [6.066, 5.079, 27.674], [8.465, 6.161, 18.565], [8.507, 5.087, 27.616], [9.251, 3.129, 19.934], [0.27, 8.701, 22.247], [1.936, 5.19, 23.697], [0.377, 3.416, 22.724], [1.97, 6.823, 27.256], [0.182, 5.383, 22.512], [1.799, 8.62, 23.79], [4.63, 1.58, 26.155], [5.683, 2.451, 21.185], [6.068, 1.586, 27.678], [9.534, 1.398, 24.043], [6.636, 4.828, 20.799], [4.638, 8.574, 26.152], [8.312, 10.301, 23.467], [5.746, 10.33, 25.869], [9.698, 8.804, 23.988], [1.971, 3.327, 27.254], [5.752, 6.825, 25.854], [4.664, 5.73, 23.742], [8.083, 0.54, 19.533], [4.674, 1.336, 18.581], [1.293, 5.506, 17.21], [7.93, 3.101, 18.396], [2.619, 9.562, 17.35], [4.921, 6.962, 19.054], [2.642, 10.353, 19.696], [3.951, 5.078, 21.238], [9.461, 5.124, 24.082], [6.864, 1.897, 15.968], [4.386, 8.595, 23.886], [5.144, 9.456, 19.839], [6.329, 6.74, 22.136], [3.425, 4.755, 18.733], [3.624, 6.377, 19.96], [7.693, 6.935, 16.844], [4.21, 10.229, 18.607], [5.554, 1.436, 22.556], [1.994, 6.877, 19.409], [8.107, 8.69, 18.013], [2.121, 2.315, 19.062], [5.291, 3.033, 13.839], [2.04, 4.005, 17.841], [8.622, 7.412, 15.533], [2.491, 3.196, 16.445], [6.646, 2.061, 13.952], [8.616, 9.424, 19.581], [1.782, 1.295, 20.486], [7.926, 3.198, 14.152], [7.981, 3.23, 16.595], [1.454, 10.318, 21.903], [10.429, 10.086, 18.775], [7.556, 4.989, 16.381], [5.727, 0.145, 14.325], [9.604, 2.927, 16.282], [1.317, 6.94, 22.003], [6.092, 7.316, 16.497], [9.663, 5.12, 20.648], [3.19, 8.91, 14.438], [4.344, 10.136, 15.304], [3.464, 1.033, 15.478], [9.888, 7.816, 20.097], [7.05, 8.606, 23.659], [9.023, 6.851, 22.321], [5.543, 4.748, 22.319], [4.295, 10.491, 22.074], [0.796, 9.413, 17.342], [0.222, 10.151, 15.944]]}, "structure_after_r2SCAN": {"cell_angstrom": [10.5, 10.5, 33.0], "elements": "Si Si Si O Si O Si O O O O Si Si Si Si O O Si O Si Si O O Si O Si O O Si O O Si O Si O Si Si O Si Si Si O O O O O O O O Si O O O O Si O O O O O O O O O O O O O O O O O O Hf Hf O O O O O O O O O Hf O O O O O O O O Hf O O O Hf O Hf O O Hf O Hf Hf Hf O O O Hf O O Hf Hf O O Hf O O Hf Hf O O O Hf Hf O O Hf Hf O Hf O O O O Hf Hf O O Hf O O O O O O O O O O O O O O O O Mo Mo Mo Mo O O O O Mo O O Mo Mo Mo O Mo O O O O O O O O O Mo O O O O Mo O Mo O", "tags": "101111000111011101011101101001101000010001110000010101001001000001010111211112112111222122212111221211221122222222112222112121111211212112121221111111111111111111111111111111111111111111111111", "positions_angstrom": [[2.998, 6.45, 11.466], [4.583, 10.281, 6.232], [5.806, 5.899, 11.204], [8.93, 10.119, 12.19], [9.98, 8.913, 12.088], [8.344, 3.832, 10.182], [7.96, 3.932, 8.618], [3.571, 0.845, 5.474], [2.392, 4.998, 7.736], [2.026, 2.391, 12.092], [5.887, 6.754, 9.825], [8.634, 6.323, 11.936], [2.43, 1.911, 5.991], [3.095, 1.281, 11.544], [4.624, 3.218, 10.441], [2.89, 0.836, 9.981], [4.439, 0.126, 7.835], [1.89, 3.831, 11.328], [9.932, 1.533, 7.49], [9.522, 3.712, 11.278], [8.518, 1.03, 11.56], [4.493, 6.283, 12.043], [4.771, 2.489, 9.013], [2.328, 9.118, 12.917], [5.719, 4.31, 10.835], [3.667, 1.329, 8.637], [3.097, 6.478, 9.851], [2.744, 3.464, 5.563], [8.448, 7.494, 6.789], [9.33, 7.56, 12.696], [3.094, 10.463, 12.445], [3.612, 7.319, 6.519], [2.048, 5.268, 12.085], [7.721, 10.218, 6.051], [0.664, 5.128, 5.87], [2.115, 6.365, 8.568], [6.062, 6.389, 8.258], [9.455, 2.272, 12.003], [2.249, 4.91, 6.111], [8.604, 1.15, 8.344], [9.87, 1.815, 5.887], [3.14, 3.859, 10.307], [10.351, 8.634, 10.508], [8.806, 6.573, 10.329], [9.361, 3.34, 5.549], [0.924, 1.578, 5.422], [7.606, 2.42, 8.159], [9.434, 7.773, 8.067], [8.337, 8.736, 5.749], [9.942, 7.393, 9.53], [4.711, 6.505, 7.398], [4.536, 2.026, 11.541], [7.852, 10.403, 7.663], [7.088, 1.376, 12.298], [9.651, 4.77, 6.293], [9.295, 4.494, 7.866], [0.671, 6.405, 9.25], [6.132, 10.405, 5.705], [3.072, 6.178, 5.463], [9.346, 4.928, 12.33], [4.128, 8.732, 5.933], [7.008, 7.414, 7.483], [8.808, 6.131, 5.959], [6.715, 4.896, 8.247], [2.352, 7.602, 7.529], [0.75, 9.389, 12.964], [8.712, 0.802, 5.307], [2.473, 7.888, 11.919], [2.51, 1.845, 7.618], [8.689, 0.876, 9.942], [7.048, 6.203, 12.176], [0.471, 3.82, 10.574], [7.559, 1.296, 27.637], [2.007, 6.703, 23.453], [4.641, 8.47, 22.203], [-0.559, 1.296, 20.427], [1.897, 1.953, 21.861], [7.528, 3.047, 25.683], [4.299, 3.056, 22.926], [-0.287, 3.704, 19.051], [-0.126, 8.282, 27.71], [6.718, 8.149, 20.33], [5.795, 10.16, 22.057], [6.328, 4.598, 23.546], [3.683, 4.785, 26.167], [7.562, 8.289, 27.646], [7.526, 10.036, 25.691], [7.557, 2.714, 21.56], [4.803, 3.038, 25.87], [2.313, 1.289, 27.649], [7.531, 6.547, 25.681], [3.33, 1.198, 24.019], [-0.442, 6.541, 25.881], [1.334, 2.755, 23.677], [4.578, 9.296, 16.901], [6.164, 1.476, 23.548], [2.314, 8.28, 27.637], [6.272, 6.538, 27.263], [0.711, 1.064, 24.231], [8.939, 4.793, 26.168], [8.373, 9.676, 21.794], [-0.626, 7.322, 17.336], [6.267, 3.042, 27.263], [2.279, 6.518, 25.689], [7.095, 6.729, 23.71], [1.899, 10.069, 23.624], [8.939, 8.288, 26.18], [2.273, 10.042, 25.692], [2.274, 3.029, 25.683], [2.312, 4.776, 27.643], [8.939, 1.29, 26.175], [-0.128, 1.291, 27.705], [-0.131, 4.79, 27.701], [6.27, 10.04, 27.271], [-0.579, 5.853, 18.839], [2.985, 7.254, 21.584], [-0.449, 3.04, 25.884], [1.023, 10.036, 27.28], [5.123, 8.286, 27.695], [-0.448, 10.038, 25.897], [7.839, 2.865, 23.493], [7.065, 6.119, 20.504], [5.118, 4.789, 27.692], [7.843, 6.106, 18.634], [7.559, 4.797, 27.634], [8.566, 2.683, 19.911], [-0.61, 8.428, 22.22], [1.072, 4.855, 23.678], [-0.524, 3.079, 22.726], [1.022, 6.532, 27.274], [-0.662, 5.059, 22.458], [0.824, 8.33, 23.828], [3.682, 1.29, 26.173], [4.573, 1.733, 20.879], [5.12, 1.295, 27.696], [8.606, 1.15, 24.079], [5.744, 4.57, 20.845], [3.69, 8.284, 26.17], [7.352, 10.103, 23.475], [4.798, 10.039, 25.886], [8.649, 8.308, 24.008], [1.023, 3.036, 27.272], [4.804, 6.534, 25.872], [3.748, 5.464, 23.724], [7.671, 0.398, 19.538], [3.894, 0.853, 18.409], [0.517, 5.077, 17.276], [7.541, 3.051, 18.198], [2.035, 8.973, 17.382], [4.316, 6.59, 19.286], [1.929, 10.031, 19.656], [3.125, 4.716, 21.267], [8.674, 4.884, 24.061], [6.808, 1.715, 15.952], [3.422, 8.314, 23.942], [4.384, 9.104, 19.905], [5.628, 6.619, 22.139], [2.78, 4.5, 18.681], [2.906, 6.022, 20.053], [7.388, 6.882, 16.74], [3.485, 9.745, 18.565], [4.603, 1.119, 22.441], [1.271, 6.528, 19.442], [7.548, 8.606, 17.903], [1.603, 2.058, 19.189], [5.09, 2.805, 13.938], [1.412, 3.629, 17.912], [7.868, 7.646, 15.314], [1.923, 2.847, 16.524], [6.51, 1.934, 14.035], [8.016, 9.185, 19.538], [1.168, 0.963, 20.53], [7.726, 3.219, 14.305], [7.945, 3.165, 16.413], [0.673, 9.985, 21.889], [9.871, 9.952, 18.351], [7.887, 5.004, 16.31], [5.662, 0.038, 14.386], [9.546, 2.675, 16.399], [0.464, 6.64, 22.004], [5.716, 6.77, 16.64], [8.824, 4.84, 20.577], [3.094, 8.786, 14.321], [4.214, 9.962, 15.269], [3.291, 0.822, 15.514], [9.415, 7.972, 20.091], [6.082, 8.442, 23.783], [8.285, 6.624, 22.124], [4.842, 4.644, 22.46], [3.36, 10.152, 22.116], [0.2, 8.949, 17.177], [-0.152, 9.583, 15.658]]}, "run_times": ["melt and quench of 2 cells with the learned potential PET-MAD, 64 runs (192 atoms): 2,609 to 7,186 s each on 4 vCPUs (AMD EPYC, Intel Xeon).", "r²SCAN relaxation, 127 runs (192 atoms): 134 to 1,825 s each on 16 vCPUs (AMD EPYC, Intel Xeon).", "HSE06 single point, 4 runs (192 atoms): 673 to 874 s each on 16 vCPUs (AMD EPYC)."]}